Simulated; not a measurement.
{"formula": "CuC6O6S2F4·6H2O", "space_group": "P-1", "property": "magnetic ground state among collinear orders", "method": {"name": "r²SCAN+rVV10", "program": "dft", "known_error": "On insulators without a U in our tests, it told rightly whether a magnet has a net moment or is an antiferromagnet in 124 of 135, missed measured ordered moments by 0.4 μB on average, and gave an order to 9 of 22 that really have none. Its competing phases and elements may have used any of our builds. Put on one zero, their energies agreed within 0.13 meV per atom in nine of ten, but about one magnetic run in fifty ended in another state."}, "notes": ["The moments are spins alone, and a site's is that within a sphere whose radius is about 0.4 of its atom's shortest bond.", "r²SCAN binds monovalent Cu in oxides too weakly against divalent Cu and the metal, by about 0.1 eV for each Cu atom in our test against measurement. So it makes Cu₂O unstable against CuO and Cu, though the real one is stable.", "Without a U, the gap in r²SCAN+rVV10 of a compound with moments on an open d shell can be several times too narrow."], "caution": "Some of these results are doubtful; see the notes after them.", "structure": {"cell": {"a": 4.983, "b": 7.439, "c": 10.542, "alpha": 88.27, "beta": 76.03, "gamma": 73.04}, "sites": [["Cu", "1a", 0, 0, 0], ["H", "2i", 0.0906, 0.2877, 0.0879], ["H", "2i", 0.1037, 0.681, 0.1028], ["H", "2i", 0.3088, 0.7818, 0.143], ["H", "2i", 0.3492, 0.1163, 0.1094], ["H", "2i", 0.4152, 0.031, 0.7517], ["H", "2i", 0.4109, 0.8174, 0.7621], ["C", "2i", 0.0392, 0.6509, 0.557], ["C", "2i", 0.1095, 0.3215, 0.5407], ["C", "2i", 0.1542, 0.472, 0.5989], ["O", "2i", 0.0858, 0.4818, 0.849], ["O", "2i", 0.2138, 0.7713, 0.0738], ["O", "2i", 0.2018, 0.1583, 0.057], ["O", "2i", 0.3966, 0.9305, 0.8112], ["O", "2i", 0.4835, 0.5831, 0.7162], ["O", "2i", 0.5142, 0.2524, 0.7198], ["S", "2i", 0.3258, 0.4455, 0.7313], ["F", "2i", 0.061, 0.8032, 0.6121], ["F", "2i", 0.2067, 0.1456, 0.5759]], "relaxed_in": "r²SCAN+rVV10", "starting_structure": "a measured one from the Crystallography Open Database"}, "values": {"magnetic_order": "ferromagnetic", "kind_of_order_is_decided_in_this_method": false, "net_moment_μB_per_formula_unit": 1.0, "magnetisation_T": 0.032, "site_moments_μB": {"Cu": 0.76}}, "ground_state": {"method": "r²SCAN+rVV10", "program": "dft", "energy_above_hull_meV_per_atom": 205}, "notes_on_the_results": {"notes": ["The lowest orders that were compared lie within 1 meV per magnetic atom of each other, so in this method the crystal would order only below about 10 K, if at all, unless other pairs of spins couple more strongly.", "Its volume ends 7% smaller than in the measured structure from which it began. The calculation leaves out thermal and zero-point expansion.", "The magnetic order is undecided, since the lowest states are too close to rank with confidence. One of them has opposed spins and no net moment, and the values are for another.", "This is the lowest state found from 13 collinear starts. With the full k-points, and relaxed only where that promised a gain, the best other state, in which the share of Cu–Cu pairs that are opposed is none at 4.98 Å, all at 7.44 Å and none at 10.52 Å, lies within 0.1 meV per Cu of it."]}}